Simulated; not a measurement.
{"formula": "EuNi2Si2", "space_group": "I4/mmm", "property": "magnetic ground state among collinear orders", "method": {"name": "r²SCAN", "program": "dft", "known_error": "On compounds whose moments are Eu's in our tests, it told rightly whether a magnet has a net moment or is an antiferromagnet in 40 of 65, gave a net moment to 25 of the 51 antiferromagnets, and gave moments to all 6 that have no magnetic order."}, "notes": ["The moments are spins alone, and a site's is that within a sphere whose radius is about 0.4 of its atom's shortest bond.", "r²SCAN puts Eu's filled 4f levels too high, which narrows the gap of a compound of divalent Eu or closes it, and its volume can be 5% too small. It also binds trivalent Eu too weakly, by about 0.6 eV for each Eu atom beyond its usual error, in our test against measurement.", "r²SCAN can choose the wrong magnetic order in a metal."], "caution": "Some of these results are doubtful; see the notes after them.", "values": {"magnetic_order": "antiferromagnetic", "kind_of_order_is_decided_in_this_method": true, "net_moment_μB_per_formula_unit": 0.0, "site_moments_μB": {"Eu": [6.65, -6.65]}, "list_of_orders": [{"order": "the ground state's order (spins opposed in all of the Eu–Eu pairs at 4.01 Å and half at 5.61 Å)", "energy_meV_per_magnetic_atom": -23}, {"order": "spins opposed in none of the Eu–Eu pairs at 4.01 Å and all at 5.61 Å", "energy_meV_per_magnetic_atom": -16.0}, {"order": "parallel spins", "energy_meV_per_magnetic_atom": 0}, {"order": "spins opposed in half of the Eu–Eu pairs at 4.01 Å and half at 5.61 Å", "energy_meV_per_magnetic_atom": 5.3}]}, "structure": {"cell": {"a": 4.005, "c": 9.699}, "sites": [["Eu", "2a", 0, 0, 0], ["Ni", "4d", 0, 0.5, 0.25], ["Si", "4e", 0, 0, 0.3676]], "relaxed_in": "r²SCAN", "starting_structure": "a calculated one from the Materials Project"}, "ground_state": {"method": "r²SCAN", "program": "dft", "energy_above_hull_meV_per_atom": 0}, "notes_on_the_results": {"notes": ["By their coarse meshes of k-points, the list's energies can be several meV off.", "Spins are opposed in all of the Eu–Eu pairs at 4.00 Å and in half at 5.62 Å. The spins form alternating (110) layers, 2.8 Å apart.", "This is the lowest state found from four collinear starts. The list's distances and energies, per Eu, are from rougher runs with fewer k-points, on the structure relaxed from parallel spins. With the two compared states relaxed and with the full k-points, this state lies 25 meV per Eu below parallel spins."]}}